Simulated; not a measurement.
{"formula": "C6H7N3OS", "space_group": "P-1", "property": "band gap under pressure", "method": {"name": "r²SCAN+rVV10, from cells of slightly less and more volume with the shape and atoms relaxed, at 0 K", "program": "dft", "known_error": "In our tests of r²SCAN on nine mostly stiff crystals without moments, the gap's dE/d ln V was on average 1.0 eV from the measured one and its dE/dP 7 meV per GPa, though a soft crystal's error per GPa can be many times that."}, "notes": ["Its molecules, chains or layers are only weakly bound to one another, so the modulus, and any slope per GPa, is rough.", "The remaining notes are on the crystal's structure and ground state.", "In a crystal of molecules, the gap in r²SCAN+rVV10 was typically 35 to 45% narrower than by G₀W₀ in our tests."], "caution": "Some of these results are doubtful; see the notes after them.", "structure": {"cell": {"a": 6.814, "b": 7.404, "c": 7.681, "alpha": 89.92, "beta": 65.12, "gamma": 73.35}, "sites": [["C", "2i", -0.0147, 0.1217, 0.2319], ["C", "2i", 0.0492, 0.551, 0.7508], ["C", "2i", 0.048, 0.2693, 0.1406], ["C", "2i", 0.201, 0.5187, 0.5556], ["C", "2i", 0.2535, 0.6761, 0.4598], ["C", "2i", 0.296, 0.3158, 0.4654], ["H", "2i", -0.0059, 0.5701, 0.1833], ["H", "2i", 0.0474, -0.0232, 0.1614], ["H", "2i", 0.1689, 0.2448, -0.0103], ["H", "2i", 0.2054, 0.9621, 0.5201], ["H", "2i", 0.4133, 0.9998, 0.7114], ["H", "2i", 0.4405, 0.0361, 0.1648], ["H", "2i", 0.4936, 0.3768, 0.2002], ["O", "2i", 0.2365, 0.1905, 0.5644], ["N", "2i", 0.1588, 0.8473, 0.5788], ["N", "2i", 0.4446, 0.9181, 0.8099], ["N", "2i", 0.4496, 0.2712, 0.2796], ["S", "2i", 0.4097, 0.679, 0.2212]], "relaxed_in": "r²SCAN+rVV10", "starting_structure": "a measured one from the Crystallography Open Database"}, "values": {"gap_slope_with_pressure_meV_per_GPa": null, "gap_slope_with_log_volume_eV": null, "least_direct_gap_slope_with_log_volume_eV": 0.88, "hydrostatic_bulk_modulus_GPa": 13.9}, "ground_state": {"method": "r²SCAN+rVV10", "program": "dft", "energy_above_hull_meV_per_atom": 210, "band_gap_eV": 2.37, "magnetic_order": "none"}, "notes_on_the_results": {"notes": ["With 2% less and more volume (steps of 0.02 in ln V), and the shape and atoms relaxed, the pressure changes by +0.30 and −0.25 GPa, which is a bulk modulus of 13.9 GPa. Each 1% of volume changes a by 0.75%, b by 0.08% and c by 0.40%, and the angles too.", "The r²SCAN+rVV10 gap changes by −21 meV when squeezed and by +12 meV when stretched. Those make no single slope, as the bottom of the conduction bands moves to another k-point when stretched. The squeezed side alone gives a dE/d ln V of 1.05 eV and the stretched side 0.59, and neither counts as a result.", "The least direct gap changes by −19 meV when squeezed and by +16 meV when stretched, so its dE/d ln V is 0.88 eV and its dE/dP is −63.8 meV per GPa.", "A slope of under 1 eV in the volume is within the method's error, so even its sign is unsure.", "The remaining notes are on the crystal's structure and ground state.", "Its volume ends 5% smaller than in the measured structure from which it began. The calculation leaves out thermal and zero-point expansion."]}, "run_times": {"this_property": ["r²SCAN+rVV10 relaxation in a fixed cell, 11 runs (36 atoms, 120 k-points): from 18 s (1 step) to 87 s (8 steps) on 16 vCPUs, summing to 8.5 min.", "r²SCAN+rVV10 single point with band energies, 3 runs (36 atoms, 36 k-points): from 15 s (bands at 86 k-points) to 21 s (bands at 97 k-points) on 16 vCPUs (Intel Xeon), summing to 55 s.", "Together these used 2.5 vCPU-hours."]}}